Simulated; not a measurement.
{"film": "amorphous In–Ga–Zn oxide (In:Ga:Zn = 4:2:3)", "defect": "an oxygen vacancy", "method": "Plane-wave PAW DFT in VASP 6.6.1, with the potentials In_d, Ga_d_GW, Zn, O and H, at 450 eV, in a periodic amorphous cell of about 72 metal atoms, made self-consistent at the one k-point (¼, ¼, ¼). Each run begins with a rough one in PBEsol, which in a charged cell gives a BRMIX warning, as it starts from neutral atoms. Every run is a single point at a structure that r²SCAN relaxed in our DFT code, in a cell that a learned potential had quenched. A defect's structure is a minimum from a search about one site. It needn't be the lowest there, nor its charge the stable one. The cell has one defect for about 100 O, and a uniform background cancels any charge. Its O are matched to the perfect film's by the least movement, which also names any vacant site, and a distance from the defect is from the nearest of that site and its H. r²SCAN and LAK are meta-GGAs, and HSE06 is a screened hybrid. A shift is a core electron's binding energy, as XPS sees it, less its element's mean in the perfect cell. An initial-state shift has no hole, and is that of the depth of r²SCAN's 1s level, for the metals too. A shift with the hole comes from the cost in total energy of taking an electron from one atom's O 1s, In 3d, Ga 2p or Zn 2p shell and out of the cell, while the valence electrons relax, without spin, and the atoms and the other core electrons are held. That cost less the 1s level's depth is set against its mean over eight O, or two atoms of that metal, drawn at random from the perfect cell, and the difference is added to the initial-state shift. A defect's cell is aligned with the perfect one on the levels of the half of the atoms that lie furthest from the defect. The atoms described are any hydroxyl's O, the nearest metal to any H on metal and, where electrons are trapped, the nearby metal or pair of metals whose spheres gain most s electrons in r²SCAN. Beside an H, those must also match the metals that hold the electrons in our DFT code. If that leaves no O or no metal, the most changed one is added, which is that within 4 Å whose 1s level the defect moves most, up or down. In, Ga and Zn count as bonded to O within 2.65, 2.35 and 2.5 Å, and to H within 2.45, 2.2 and 2.25, and H to O within 1.3.", "film's_making": "The film is modelled by 6 cubic, periodic and stoichiometric cells of 168 atoms, with no surface and no hydrogen of their own. A learned potential cooled each from a melt, at 10 K/ps from 1,900 to 700 K, at no pressure. 2 more of this film's cells were dropped for beginning to crystallise. r²SCAN relaxed the cells to zero pressure, though a cube keeps a shear stress of about 1 GPa, and aged them: it put a vacancy (neutral, and +2) or a proton at each O, or a hydride beside each metal atom, relaxed, undid that and relaxed again, and kept any form that was over 0.04 eV lower with no O–O or metal–metal bond. A wider search can still find lower ones. A sputtered or ALD film isn't made so, and its structure may differ.", "known_errors": "An initial-state shift can have the wrong sign beside a defect: in our first 450 or so defects, r²SCAN's hole added 0.4 to 1.0 eV at a hydroxyl, and took 0.3 to 1.0 eV from a metal with trapped electrons, 0.2 ± 0.1 from a hydride's metal and 0.1 ± 0.2 from an O beside a vacancy. Beside a charged defect that was alone, with no free carriers, the shifts would be roughly 0.2 eV higher for each positive charge and lower for each negative one, which can be 100% of them, and that isn't added. The few drawn atoms leave the zero of the shifts with a hole unsure by about 0.04 eV, or 8% of a shift of 0.5 eV. In five defects' cells, a cutoff of 600 eV or four k-points moved r²SCAN's shifts by at most 0.01 eV, or 2% of their mean size. Between gases, such shifts were within about 5% of those of PySCF with all electrons, though each metal had only two or three gases. No larger cell was tried, and no second code has repeated a film.", "lab_check": "Against hydroxyls' measured O 1s shifts in eight crystalline hydroxides and oxyhydroxides, r²SCAN's were 14% (0.16 eV) off on average, mostly too small, which passes our bar of 25%. LAK's and HSE06's were 12% off. In amorphous InGaZnO₄, ZnGa₂O₄ and ZnAl₂O₄, seven separations of O 1s from a metal's line, less the same in that metal's own oxide, were 92% (0.23 eV) off in r²SCAN, which misses that bar, though the sources themselves scatter by 0.1 to 0.3 eV. The shifts of metal–metal bonds in GaSe and InSe had the right sign and were 33% too small, but are too few for a test. No shift at a vacancy or a hydride was checked.", "series": "XPS shifts: oxygen vacancies in amorphous In–Ga–Zn oxide (In:Ga:Zn = 4:2:3)", "cell": {"name": "cell 2, site 113", "atoms_with_no_defect": "In32 Ga16 Zn24 O96", "side_Å": 12.93, "film's_density_g/cm³": 6.04}, "charge": "+2", "metals_about_the_vacant_site_in_the_perfect_film": "In3", "atoms_within_4_Å_of_the_defect_or_described_below,_by_their_numbers_in_this_cell,_xyz_in_Å": "the vacant site: 0.00 0.00 0.00; O 94: 0.89 -1.89 -0.34; In 3: 0.27 -0.81 -2.14; In 15: 0.05 -1.31 1.99; O 141: -2.02 -0.80 1.48; In 14: -0.18 2.63 0.49; O 88: -1.80 1.96 -0.77; O 109: 1.83 2.11 0.61; O 87: 2.06 -0.74 1.90; Ga 44: 2.61 -1.39 0.27; O 136: -1.55 -1.69 -1.89; Zn 57: -2.51 -1.75 -0.16; O 158: 1.80 0.45 -2.76; O 159: -1.29 0.65 -3.09; O 120: 3.36 -0.18 -0.83; In 16: 2.57 1.91 -1.34; O 112: 0.48 3.10 -1.52; Ga 36: -0.96 2.46 -2.54; O 95: -1.10 2.63 2.30; O 153: -0.42 -3.31 1.54; Ga 41: 0.58 -3.82 0.01", "about_this_form": ["The film doesn't go back once this defect is undone, so its changes include a lasting rearrangement."], "atoms": [{"line": "O 1s of atom 94", "is": "the most changed O within 4 Å", "neighbours_(and_how_many_O_each_metal_has)": "Ga at 1.90 Å (4 O), Ga at 1.99 Å (4 O), In at 2.19 Å (5 O), In at 2.54 Å (5 O)", "from_the_defect_Å": 2.11, "in_the_perfect_film": "Ga at 1.85 Å (4 O), Ga at 1.85 Å (4 O), In at 2.21 Å (6 O)", "moved_from_there_Å": 0.75, "initial-state_shift_in_r²SCAN_eV": 0.69, "of_which_the_change_from_the_perfect_film_eV": 0.8, "shift_with_the_hole_eV": {"r²SCAN": 0.66, "LAK": 0.69, "HSE06": 0.7}}, {"line": "In 3d of atom 3", "is": "the most changed metal within 4 Å", "neighbours": "O at 2.04, 2.07, 2.11, 2.19 and 2.34 Å; nearest metal Ga at 3.31 Å", "from_the_defect_Å": 2.31, "in_the_perfect_film": "O at 2.09, 2.11, 2.15, 2.17, 2.21 and 2.45 Å; nearest metal Ga at 3.29 Å", "moved_from_there_Å": 0.24, "initial-state_shift_in_r²SCAN_eV": 0.62, "of_which_the_change_from_the_perfect_film_eV": 0.71, "shift_with_the_hole_eV": {"r²SCAN": 0.59, "LAK": 0.58, "HSE06": 0.67}}], "other_atoms_within_4_Å": {"columns": "the atom (and its neighbours), its distance from the defect in Å, its initial-state shift in r²SCAN, and the change in that from the perfect film, in eV", "rows": ["In 15 (5 O) 2.38 0.54 0.53", "O 141 (InGaZn) 2.62 0.32 0.39", "In 14 (5 O) 2.68 0.13 0.45", "O 88 (In2Ga) 2.77 -0.09 0.31", "O 109 (In3) 2.86 -0.33 0.27", "O 87 (In2Ga) 2.89 0.00 0.37", "Ga 44 (4 O) 2.97 -0.24 0.29", "O 136 (InGaZn2) 2.97 0.05 0.35", "Zn 57 (4 O) 3.06 -0.20 0.00", "O 158 (In3Zn) 3.32 0.12 0.28", "O 159 (InGa2Zn) 3.41 0.86 0.15", "O 120 (In2GaZn) 3.46 0.01 0.13", "In 16 (6 O) 3.47 -0.17 -0.01", "O 112 (In3Ga) 3.48 0.41 0.05", "Ga 36 (5 O) 3.66 0.13 0.12", "O 95 (InZn2) 3.66 -0.12 0.07", "O 153 (InGa2) 3.68 0.08 -0.14", "Ga 41 (4 O) 3.86 0.54 0.44"]}, "initial-state_shifts_in_r²SCAN_of_the_cell's_95_O": {"mean_change_from_the_perfect_film_of_the_12_within_4_Å_eV": 0.25, "greatest_eV": {"here": 0.88, "at_the_same_sites_in_the_perfect_film": 0.83}, "number_over_+0.8_eV": {"here": 3, "at_the_same_sites_in_the_perfect_film": 1}}, "rough_addition_to_the_shifts_beside_the_defect_if_it_were_alone,_with_no_background_or_free_carriers,_as_a_point_charge_in_the_film's_calculated_static_permittivity_eV": 0.4, "mean_seconds_for_one_hole_on_16_vCPUs,_with_the_last_two_starting_from_r²SCAN's_orbitals": {"the start in PBEsol": 226, "r²SCAN": 400, "LAK": 540, "HSE06": 2821}, "run_times": ["r²SCAN ground state, with core levels and field gradients, in VASP, 2 runs (167 to 168 atoms): 508 to 762 s each on 16 vCPUs (Intel Xeon).", "single points with a core hole in r²SCAN, then LAK, then HSE06, in VASP, 2 runs (167 atoms): 3,690 to 4,287 s each on 16 vCPUs (AMD EPYC, Intel Xeon).", "LAK ground state, with core levels and field gradients, in VASP (167 atoms): 636 s on 16 vCPUs (Intel Xeon).", "HSE06 ground state, with core levels and field gradients, in VASP (167 atoms): 3,733 s on 16 vCPUs (AMD EPYC)."]}